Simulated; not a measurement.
{"step": "SiI3OCH(CH2N(CH3)2)(CH3)* → SiI2OCH(CH2N(CH3)2)(CH3)* + I*", "face": "NiSi(111)", "about": "Part of a network of reactions for the thermal atomic layer deposition of NiSi on itself. The slab was cut from the crystal at rev-vdW-DF2's lattice (a = 5.156, b = 3.364, c = 5.600 Å), and is 8.2 Å thick, with its lowest 57% of atoms held and Ni and Si outermost. In rev-vdW-DF2 it had the lowest surface energy, by only 1 to 3%, of 39 endings of 9 low-index faces that aren't polar, each in its smallest cell, at chemical potentials midway between those of the film's equilibria with its two neighbouring solids. In rev-vdW-DF2's tests of this slab with Cl, CO and an adatom, a finer k-mesh than the energies' moved an energy of adsorption by up to 0.01 eV (0.8%), a wider cell (where the site was the same) by 0.009 eV (0.7%), and more held layers by 0.03 eV (2.3%), where the percentages are of those energies' mean size.", "method": "Plane-wave PAW DFT in our DFT code. rev-vdW-DF2 made the structures and vibrations, from starts that learned potentials proposed, and r²SCAN+rVV10, optB88-vdW and RPBE are single points on those structures. optB88-vdW is close kin to rev-vdW-DF2, so their agreement shows little, and RPBE has no dispersion, so it binds large fragments too weakly. A star marks what is adsorbed. Each fragment is alone in its cell on a clean face, where a film that grows is crowded and rough. Energies are electronic, with no zero-point energy unless they say so. The slab is Ni56Si64, with its lowest 68 atoms held, in a cell of 1.54 nm² by 27.5 Å, with a dipole correction. Its k-mesh is 2×2 shifted for structures and 3×3 shifted for energies, which are extrapolated from a Gaussian smearing of 0.2 eV. Each energy had a search for lower electronic states. rev-vdW-DF2's also tested for a magnet, and the other methods have spin only where it found one. Wavenumbers are with the slab held still, so by the reduced mass the stretch of a bond to one of its atoms is too low, by up to about half where that atom is much the lighter. Reactants and products are each at their lowest found, and apart, from runs that aren't among those timed here. For a metal complex that any cycle doses, a whole silane, H2, O2, O3 and N2O, that is only among the forms in which it lands from the gas. Free molecules and solids were relaxed in rev-vdW-DF2 too, in cells and meshes of their own, and each method has one cutoff for them and the slab. Atoms count as bonded within 1.22 times the sum of their covalent radii plus 0.1 Å, and hollows of different stacking aren't told apart.", "search": "The learned potential PET-MAD began 18 scans and 40 guesses with the bonds half made, and refined the lowest, which it also tried at 24 other places. Another learned potential climbed from 32 copies of the lowest tops. DFT tried 3 of the lowest paths, and a lower one may exist. Moves between sites and conformers are taken to be faster than the step. One calculator jumped between all these structures, which is the likely cause of any warning on its trajectory's energy.", "known_errors": ["Against 15 barriers of small molecules on Ru, Rh, Ir and NiAl, derived from measurements (three are those of functionals that match molecular beams, one of them RPBE), the mean absolute error was 0.41 eV (46% of the mean size) in rev-vdW-DF2, 0.50 (55%) in r²SCAN+rVV10, 0.35 (39%) in optB88-vdW and 0.16 (18%) in RPBE. On average rev-vdW-DF2 put the 7 from the gas 0.56 eV (77%) too low, the 5 splittings on the surface 0.29 eV (31%) too low and the 3 recombinations 0.28 eV (22%) too high. In rev-vdW-DF2, 29 differences between them of over 0.2 eV (0.87 on average) were 58% off, and 86% had the right sign. So rev-vdW-DF2 missed our pass mark (0.2 eV and 25%, with differences under 50% off and 85% right in sign). RPBE met it. Trends between faces are barely tested. No measured case had a halogen, a precursor or a large ligand, or was on Mo or a silicide.", "A random 162 steps were searched again on PET-MAD alone, about three times as hard and from another seed. In rev-vdW-DF2 its top was over 0.1 eV lower (about 14% of a typical barrier) in 24, and that much higher in 11. Only 10 of the lower ones were converged saddles that lead to the products, and those were at most 0.5 eV lower.", "As a test of the program alone, VASP made r²SCAN+rVV10 single points on the same structures for 1099 steps of smaller fragments without spin. Its barriers differed from our DFT code's by a mean 0.004 eV (0.6% of their mean size), and by at most 0.03."], "outcome": "The top is a saddle that was converged on DFT's forces, with a negative curvature along its mode. DFT relaxations from its two sides gave the structures before and after it. Those could stop at 0.05 eV/Å, so either may be a shelf and no true minimum.", "top_above_the_reactants_eV": {"r²SCAN+rVV10": 0.38, "RPBE": 0.41}, "top_above_the_free_molecule_eV": {"r²SCAN+rVV10": -1.61, "optB88-vdW": -1.67, "RPBE": 0.49, "signs": "differ, but only by RPBE's"}, "reaction_energy_eV": {"rev-vdW-DF2": -1.52, "r²SCAN+rVV10": -1.7, "optB88-vdW": -1.43, "RPBE": -1.22, "range": "0.48 eV, 33% of their mean size (0.27 eV without RPBE)", "signs": "agree"}, "rates": {"about": "By transition-state theory, at kT/h over the highest in free energy of the top and the two sides, with no tunnelling, diffusion or count of equivalent paths. Where two fragments meet, a constant is per site, and is to be multiplied by both coverages. The adsorbate's atoms vibrate harmonically on a rigid slab, with imaginary modes and those under 50 cm⁻¹ raised to that, which understates the entropy of what is loosely bound.", "°C": [200, 300, 400], "forward": {"rev-vdW-DF2_zero_point_change_to_the_top_eV": -0.03, "rev-vdW-DF2_prefactor_over_the_top_at_300_°C_per_s": "7.2e+12", "log10_rate_constant_per_s": {"rev-vdW-DF2": [10.4, 10.9, 11.2], "r²SCAN+rVV10": [9.2, 9.9, 10.3], "optB88-vdW": [10.5, 10.9, 11.2], "RPBE": [8.8, 9.6, 10.1], "range": [1.7, 1.3, 1.1], "range_without_RPBE": [1.3, 1.0, 0.9]}}, "backward": {"rev-vdW-DF2_zero_point_change_to_the_top_eV": -0.03, "rev-vdW-DF2_prefactor_over_the_top_at_300_°C_per_s": "4.6e+12", "log10_rate_constant_per_s": {"rev-vdW-DF2": [-6.0, -2.7, -0.4], "r²SCAN+rVV10": [-9.2, -5.3, -2.6], "optB88-vdW": [-5.0, -1.9, 0.3], "RPBE": [-4.5, -1.5, 0.7], "range": [4.7, 3.8, 3.3], "range_without_RPBE": [4.2, 3.4, 2.9]}}, "from_the_gas": {"about": "Of an ideal gas that is trapped at every collision, and then either leaves or takes this step, on 15 sites a nm².", "collisions_per_site_and_s_at_10_Pa": [3600.0, 3200.0, 3000.0], "log10_chance_per_collision": {"rev-vdW-DF2": [0.0, 0.0, 0.0], "r²SCAN+rVV10": [0.0, 0.0, 0.0], "optB88-vdW": [0.0, 0.0, 0.0], "RPBE": [-13.0, -11.9, -11.1], "range": [13.0, 11.9, 11.1], "range_without_RPBE": [0.0, 0.0, 0.0]}}}, "in_rev-vdW-DF2": {"apart": {"SiI3OCH(CH2N(CH3)2)(CH3)*": "N to 1 Si; I to 1 Si", "SiI2OCH(CH2N(CH3)2)(CH3)*": "N to 1 Si; Si to 1 Ni; I to 1 Si", "I*": "I to 1 Si"}, "along_the_path": {"before": {"eV_against_the_top_on_the_structures_mesh": -0.17, "parting_Si20–I21_Å": 2.53, "bonded": "N to 1 Si; I to 1 Si"}, "top": {"eV_against_the_top_on_the_structures_mesh": 0.0, "parting_Si20–I21_Å": 2.94, "bonded": "N to 1 Si; I to 1 Si (×2)"}, "after": {"eV_against_the_top_on_the_structures_mesh": -0.29, "parting_Si20–I21_Å": 3.72, "bonded": "N to 1 Si; I to 1 Si (×2)"}}, "at_the_top": {"bonds_to_the_slab_Å": {"N10–Si(s)": [2.08], "I21–Si(s)": [2.63], "I22–Si(s)": [3.1]}, "own_bonds_Å": {"C1–C5": 1.52, "C5–C7": 1.53, "C7–N10": 1.51, "N10–C11": 1.49, "N10–C15": 1.49, "C5–O19": 1.44, "O19–Si20": 1.66, "Si20–I21": 2.94, "Si20–I22": 2.64, "Si20–I23": 2.53}, "bader_charge_e": -0.48, "bader_charges_e": {"C1": 0.02, "C5": 0.47, "N10": -1.11, "O19": -1.34, "Si20": 1.42, "I21": -0.3, "I22": -0.37, "I23": -0.41}, "work_function_eV": {"clean": 4.92, "with_it": 4.68}, "largest_move_of_a_slab_atom_Å": 0.1, "wavenumbers_cm-1": "29i 16 22 34 40 47 52 60 78 90 93 108 120 158 165 193 226 235 241 258 283 300 325 337 362 424 454 503 519 670 794 872 898 925 964 984 1035 1074 1080 1105 1133 1167 1201 1272 1281 1322 1351 1365 1388 1396 1412 1419 1424 1434 1439 1440 1445 2852 2927 2935 2943 2945 2983 3015 3016 3021 3027 3036 3065", "structure_Å": "C1 0.00 0.00 3.41; H2 -0.79 0.14 2.67; H3 -0.33 0.41 4.38; H4 0.17 -1.08 3.53; C5 1.29 0.68 2.97; H6 1.60 0.28 1.99; C7 1.04 2.19 2.86; H8 0.07 2.35 2.36; H9 0.98 2.59 3.88; N10 2.05 3.03 2.11; C11 1.69 4.46 2.38; H12 0.66 4.66 2.05; H13 1.78 4.65 3.46; H14 2.38 5.11 1.83; C15 3.42 2.80 2.65; H16 4.10 3.55 2.21; H17 3.40 2.90 3.75; H18 3.78 1.80 2.38; O19 2.32 0.45 3.94; Si20 3.28 -0.89 4.19; I21 2.52 -3.12 2.45; I22 5.53 -0.52 2.85; I23 3.88 -0.62 6.63; Si(s) 2.07 2.71 0.06; Si(s) 3.24 -3.29 -0.07; Si(s) 5.83 -1.01 -0.20"}}, "notes": ["SiI3OCH(CH2N(CH3)2)(CH3)* is taken as it lands from the gas, with no full bond from its Si to the slab. A form with one may be much lower, and may be the one in which it lands on another face.", "Whatever has over nine atoms other than H is in a wider cell than the rest. Each energy is taken against its own cell's clean slab."], "doubts": ["Some of these results are doubtful; see the notes after them."], "notes_on_the_results": {"doubts": ["On PET-MAD the molecule broke as it landed in 12 of 112 tries, so it probably also has a faster way to split than this one."]}, "run_times": ["a search for a fragment's poses with the learned potential PET-MAD (143 atoms): 1,687 s on 16 vCPUs (Intel Xeon).", "a search for a step's saddles with the learned potential PET-MAD (143 atoms): 2,026 s on 16 vCPUs (Intel Xeon).", "rev-vdW-DF2 search for a saddle and its ends in our DFT code, with the learned potential PET-MAD choosing the steps (143 atoms): 7,825 s on 16 vCPUs (AMD EPYC).", "rev-vdW-DF2 relaxation of a slab in our DFT code (120 atoms): 55 s on 16 vCPUs (AMD EPYC).", "rev-vdW-DF2 single point on a slab in our DFT code, with a search for lower electronic states, 3 runs (120 to 143 atoms): 36 to 656 s each on 16 vCPUs (AMD EPYC).", "r²SCAN+rVV10 single point on a slab in our DFT code, with a search for lower electronic states, 2 runs (120 to 143 atoms): 214 to 892 s each on 16 vCPUs (AMD EPYC, Intel Xeon).", "optB88-vdW single point on a slab in our DFT code, with a search for lower electronic states, 2 runs (120 to 143 atoms): 69 to 433 s each on 16 vCPUs (AMD EPYC, Intel Xeon).", "RPBE single point on a slab in our DFT code, with a search for lower electronic states, 2 runs (120 to 143 atoms): 54 to 72 s each on 16 vCPUs (AMD EPYC).", "searches for saddles and their ends with a learned potential, and not DFT (143 atoms): 26 s on one shared H100.", "rev-vdW-DF2 force constants of an adsorbate by finite differences in our DFT code, 4 runs (143 atoms): 1,323 to 3,570 s each on 16 vCPUs (AMD EPYC, Intel Xeon)."]}